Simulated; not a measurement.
{"formula": "Cr2Pd9Te", "space_group": "P4/mmm", "property": "magnetic ground state among collinear orders", "method": {"name": "r²SCAN", "program": "dft", "known_error": "On metals of V to Ni other than oxides and halides in our tests, it told rightly whether a magnet has a net moment or is an antiferromagnet in 82 of 96, made strong magnets' net moments 14% too large on average, and gave moments to 13 of 22 that have no magnetic order. Its competing phases and elements may have used any of our builds. Put on one zero, their energies agreed within 0.13 meV per atom in nine of ten, but about one magnetic run in fifty ended in another state."}, "notes": ["The moments are spins alone, and a site's is that within a sphere whose radius is about 0.4 of its atom's shortest bond.", "The values with spin–orbit coupling rest on a further run, with no atom moved and the spins started along c. All the others leave it out.", "Plain r²SCAN's moments in the antiferromagnetic metals that we tested were about right where the measured ones are large, but 1 to 2 μB too high where those are about 2 μB or less. Plain r²SCAN also gives moments, small or large, to many metals that have no magnetic order."], "caution": "Some of these results are doubtful; see the notes after them.", "values": {"magnetic_order": "antiferromagnetic", "kind_of_order_is_decided_in_this_method": true, "net_moment_μB_per_formula_unit": 0.0, "site_moments_μB": {"Cr": [3.41, -3.41]}, "with_spin_orbit": {"sizes_of_spin_moments_μB": {"Cr": 3.41}}, "without_it_on_the_same_k_points": {"sizes_of_spin_moments_μB": {"Cr": 3.41}}, "list_of_orders": [{"order": "the ground state's order (spins opposed in all of the Cr–Cr pairs at 3.75 Å, all at 3.95 Å and all at 8.06 Å)", "energy_meV_per_magnetic_atom": -87}, {"order": "spins opposed in all of the Cr–Cr pairs at 3.75 Å, all at 3.95 Å and none at 8.06 Å", "energy_meV_per_magnetic_atom": -87}, {"order": "parallel spins", "energy_meV_per_magnetic_atom": 0}, {"order": "spins opposed in none of the Cr–Cr pairs at 3.75 Å, none at 3.95 Å and all at 8.06 Å", "energy_meV_per_magnetic_atom": 2.1}]}, "structure": {"cell": {"a": 3.951, "c": 11.837}, "sites": [["Cr", "2g", 0, 0, 0.3402], ["Pd", "1c", 0.5, 0.5, 0], ["Pd", "2e", 0, 0.5, 0.5], ["Pd", "2h", 0.5, 0.5, 0.3383], ["Pd", "4i", 0, 0.5, 0.1766], ["Te", "1a", 0, 0, 0]], "relaxed_in": "r²SCAN", "starting_structure": "a calculated one from the Alexandria database"}, "ground_state": {"method": "r²SCAN", "program": "dft", "energy_above_hull_meV_per_atom": 37}, "notes_on_the_results": {"notes": ["By their coarse meshes of k-points, the list's energies can be several meV off.", "Spins are opposed in all of the Cr–Cr pairs at 3.78 Å and in all at 3.95 Å. The spins form (112) layers 0.9 to 1.6 Å apart, two up and two down.", "This is the lowest state found from 12 collinear starts. The list's distances and energies, per Cr, are from rougher runs with fewer k-points, on the structure relaxed from parallel spins. With the two compared states relaxed and with the full k-points, this state lies 88 meV per Cr below parallel spins. The list leaves out further states, from +3.3 up."]}}